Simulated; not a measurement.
{"formula": "Ca3PtZn3", "space_group": "C2/m", "property": "orbital make-up of the electronic states", "method": {"name": "r²SCAN, with Löwdin's projections of the states", "program": "our DFT code", "known_error": "In our tests on 61 crystals, our DFT code and VASP agreed within 0.05 eV on a centre and 1 point on a share nine times in ten, but another choice of orbitals often changes a share by 10 to 60% of itself, and typically moves a centre by 0.1 eV, or by 0.3 for an early metal's d and 0.7 for a metal's p."}, "notes": ["Our DFT code projects the states on free atoms' orbitals, made orthogonal by Löwdin's method, and our own script averages over energy, so counts and shares are approximate.", "A shell's centre is the mean energy of the middle 80% of its filled states, over all its element's atoms, and its marks are the means around their 10% and 90% points. Its count includes its share of the bonds, so a formally empty shell has one too.", "In our tests against measurement (in arXiv:1505.05245 and arXiv:2007.11150), r²SCAN put the d states of Zn and Cd 1.6 to 3.2 eV too high.", "Energies are from the Fermi level, and states are counted down to −12 eV, or −17 for Zn 3d. A shell may have gaps between its marks, so its centre is a mean and needn't be a level. Weight in a distant band can pull a mark far out, and the centre too.", "Densities of states are of both spins, and are converged to about 5%, except beside narrow peaks and in dips. Those at the Fermi level are averaged over about 0.1 eV, so beside a steep edge they take in its tail.", "The empty d shell of Ca is projected on for the shares, and not for the counts.", "The d shell of Ca is wide enough to take in part of the neighbours' states, so its weight at the Fermi level can be too high.", "These states are calculated without spin–orbit coupling, which would split Pt 5d."], "caution": "Some of these results are doubtful; see the notes after them.", "values": {"filled_shells": {"Pt 5d": {"electrons_per_atom": 9.5, "centre_eV": -3.21, "lower_mark_eV": -4.6, "upper_mark_eV": -2.3}, "Zn 3d": {"electrons_per_atom": 10.0, "centre_eV": -7.36, "lower_mark_eV": -7.6, "upper_mark_eV": -7.1}}, "states_at_the_fermi_level_per_eV_per_atom": 0.54, "mean_states_per_eV_per_atom_in_ranges_from_the_fermi_level": {"−1.5 to 0 eV": 0.42, "−0.3 to 0 eV": 0.56, "0 to 0.3 eV": 0.6, "0 to 1.5 eV": 0.62}, "shares_at_the_fermi_level_percent": {"Ca 3d": 43, "Pt 5d": 4, "the rest": 53}, "states_at_the_fermi_level_per_eV_per_atom_of_its_element": {"Ca 3d": 0.54, "Pt 5d": 0.15, "Zn 3d": 0.006}}, "structure": {"cell": {"a": 10.746, "b": 4.239, "c": 15.117, "beta": 106.98}, "sites": [["Ca", "4i", 0.0258, 0, 0.3873], ["Ca", "4i", 0.1113, 0, 0.9217], ["Ca", "4i", 0.2518, 0, 0.2412], ["Pt", "4i", 0.2678, 0, 0.6177], ["Zn", "4i", 0.3398, 0, 0.4649], ["Zn", "4i", 0.4054, 0, 0.923], ["Zn", "4i", 0.4531, 0, 0.768]], "relaxed_in": "r²SCAN", "starting_structure": "a calculated one from the Alexandria database"}, "ground_state": {"method": "r²SCAN", "program": "our DFT code", "energy_above_hull_meV_per_atom": 34, "magnetic_order": "none"}, "notes_on_the_results": {"notes": ["Within 1.5 eV of the Fermi level the density of states, per eV and atom and averaged over about 0.1 eV, is highest (0.75) at +0.85 eV. Within 1.5 eV of the Fermi level it is lowest (0.33) at −1.25 eV.", "The rest of the states lies in shells that aren't named, such as most elements' outer s, or in no orbital, as between the atoms. At the Fermi level it is so large that the named shells are a poor description. Most metals' empty p shells aren't projected on, so their neighbours' counts and shares take in part of that weight."]}, "run_times": {"this_property": ["Our DFT code, r²SCAN single point with density of states, 2 runs (14 atoms, 9×9×9 k-mesh, 17×17×17 k-mesh for the density of states): 3.7 to 3.9 min each on 16 vCPUs (AMD EPYC).", "Of these, the runs added for the analysis of the shells (methods run: r²SCAN) used 60 vCPU-minutes.", "Of these, the runs added for the analysis of the Fermi level (methods run: r²SCAN) used 62 vCPU-minutes.", "A calculation may also rest on runs that weren't added for it."]}}